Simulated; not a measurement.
{"formula": "CuZn2AlS4", "space_group": "I-42m", "property": "point defect", "of": {"defect": "N on S's site"}, "method": {"name": "DD-RSH-CAM supercell at one k-point, with the atoms held where r²SCAN left them after a search in PBEsol, and corrected for its size", "program": "VASP 6.6.1, with our DFT code for the band gap and the permittivities, and pydefect 0.10.1 for the correction", "known_error": "Four deep acceptors' levels were 0.4 to 1.2 eV deeper than measured."}, "notes": ["Charges from +1 to −1 were calculated, in a supercell of 48 atoms whose images lie 10.0 Å apart. There, at one mean-value k-point, away from Γ, VASP relaxed eight defect structures with PBEsol, and then, with r²SCAN, the best at each charge that the defect held. A relaxation stops, often at its first step in the second functional, once it is predicted to gain under 4 meV more in the first or 8 meV in the second, and that gain is counted. One that runs out of steps may have up to 50 meV left. The size correction (after Kumagai and Oba) uses a static permittivity of 8.3.", "Only the nearest neighbours are listed, so longer bonds may be left out.", "The remaining notes are on the crystal's structure and ground state.", "r²SCAN puts Cu's and Ag's filled d levels too high, so such a compound's gap is typically 0.6 to 1.1 eV too narrow, and can close."], "values": {"host_band_gap_eV": 3.94, "stable_charges": [0, -1], "further_charges_may_be_stable": true, "transition_levels": [{"charges": "0/-1", "above_valence_band_eV": 2.04, "below_conduction_band_eV": 1.89}]}, "structure": {"cell": {"a": 5.343, "c": 10.63}, "sites": [["Cu", "2a", 0, 0, 0], ["Zn", "4d", 0, 0.5, 0.25], ["Al", "2b", 0, 0, 0.5], ["S", "8i", 0.2463, 0.2463, 0.3786]], "relaxed_in": "r²SCAN", "starting_structure": "a calculated one, made by putting other elements into a structure from the Materials Project or the Crystallography Open Database and relaxing it with the learned potential PET-OMat"}, "ground_state": {"method": "r²SCAN", "program": "our DFT code", "energy_above_hull_meV_per_atom": 1, "magnetic_order": "none"}, "notes_on_the_results": {"notes": ["VASP then ran DD-RSH-CAM on four of the defect's structures and on the perfect cell, with the atoms held. Those are the states that were stable in r²SCAN or might become so, and the hybrid hasn't tested any other charge. The valence-band top is the perfect cell's highest level, moved by r²SCAN's step from its k-point to the true top, and the gap of 3.9 eV is DD-RSH-CAM's by our DFT code. DD-RSH-CAM's share of exact exchange falls from 100% at short range to 18% at long range, which is the inverse of the crystal's electronic permittivity, and is half way between at 0.4 Å. In our tests DD-RSH-CAM gives Cu₂O its measured gap, but makes those of CuCl, CuBr and CuI 0.5 to 0.8 eV too wide.", "As the Fermi level rises through the gap, the defect's charge goes from 0 to −1. (0/−1) lies 2.04 eV above the valence-band top and 1.89 eV below the conduction-band bottom. No positive state was found to be stable in the gap (but no starting structure put a second hole into the first one's distortion).", "Counting from the valence-band top, the study from r²SCAN's energies, in HSE06's gap of 3.1 eV, has (0/−1) at 0.82 eV. That puts (0/−1) 2.26 eV below HSE06's conduction-band bottom. That study's energy at a charge of 0 isn't plain r²SCAN's, whose self-interaction tends to spread a carrier. The trapped hole's energy is taken from its orbital, as calculated in the same structure without that carrier.", "At a charge of −1, it has 1 Al at 1.82 Å, 2 Zn at 1.96 Å and 1 Cu at 2.01 Å, where S had 1 Al at 2.26 Å, 1 Cu at 2.31 Å and 2 Zn at 2.33 Å. At a charge of 0, with one unpaired electron and 92% of the atoms' spin on one Cu, it has 1 Al at 1.85 Å, 1 Cu at 1.97 Å and 2 Zn at 2.01 Å, where S had 1 Al at 2.26 Å, 1 Cu at 2.31 Å and 2 Zn at 2.33 Å.", "With self-interaction taken out, the study in r²SCAN traps a hole 0.82 eV from the valence-band top, at a charge of 0. Methods can differ by half an eV or more on such a carrier, even on one structure."]}, "run_times": {"this_property": ["Our DFT code, r²SCAN DFPT permittivity and Born charges with their ground state (8 atoms, 5×5×5 k-mesh, further k-points of its own for the field's response): 48 s on 4 vCPUs (Intel Xeon Platinum 8259CL).", "Our DFT code, RPA@r²SCAN dielectric matrix at one q-point with its ground state (8 atoms, 4 k-points, 633 empty bands, 150 eV screening cutoff): 10 s on 16 vCPUs (AMD EPYC).", "Our DFT code, DD-RSH-CAM single point (8 atoms, 75 k-points): 26 s on 16 vCPUs (Intel Xeon).", "Our DFT code, r²SCAN single point (8 atoms, 75 k-points): 4 s on 4 vCPUs (AMD EPYC).", "Our DFT code, HSE06 single point (8 atoms, 75 k-points): 24 s on 16 vCPUs (AMD EPYC).", "Our DFT code, r²SCAN single point with band energies (8 atoms, 147 k-points, bands at 4 k-points): 7 s on 4 vCPUs (AMD EPYC).", "Our DFT code, r²SCAN DFPT Γ-point phonons, permittivity and Born charges with their ground state (8 atoms, 5×5×5 k-mesh, further k-points of its own for the field's response): 45 s on 4 vCPUs (AMD EPYC 9R45).", "pydefect, finite-size charge corrections, 14 runs: 2 to 3 s each on 4 vCPUs (AMD EPYC), summing to 35 s.", "Its runs, timed or not, include those on the perfect crystal, and the semilocal search for the defect's structures."]}}